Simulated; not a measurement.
{"material": "amorphous SiO₂/largely crystalline HfO₂ with an oxide layer of 75% Po and 25% Ta", "family": "dipole layers between amorphous silica and largely crystalline hafnia", "design": {"dopant": "Po", "codopant": "Ta", "share": 25}, "added_cations_1e14_per_cm2": {"Po": 5.44, "Ta": 1.81}, "method": "Learned potentials made this structure. NEP89 quenched the two films, and PET-MAD relaxed them, and then, with every mass set to 25 u, melted the middle of the stack at 5000 K, held it at 3200 K for 4.5 ps, cooled it to 1400 K in 9 ps and then to 100 K, and relaxed it. r²SCAN at 500 eV (PAW, Γ point, dipole correction) then relaxed it for up to 12 steps, towards 0.12 eV/Å. Atoms tagged 0 stayed where the potentials put them, and those tagged 2 moved as one body. The undoped stacks' and crystalline oxides' values were calculated beforehand in the DFT code, with the same PAW files. A threshold shift is the vacuum step of a blank, which is the same stack with a layer of HfO₂, less this stack's.", "check_against_measurements": "This method missed its check: for six elements, differences between mean shifts were 0.32 V off, where 0.25 was allowed and predicting no change gives 0.44. That supports a large change's direction, and not its size. The other quantities are unchecked. No measured shift was compared for Po.", "limits": "There is no silicon channel, gate metal or fixed charge, and the layer was put at the interface by hand. The potentials have no explicit long-range electrostatics. PET-MAD's energies favour large dipoles more than r²SCAN's do, so it probably exaggerates differences between layers. The slab's free faces can set its gap. The melt's height is fixed by an assumed volume for each oxide, which the added thickness mostly repeats.", "note": "This is one small glass. Its step scatters from glass to glass by 0.6 to 1.2 V, depending on the layer, so only the mean of many is a prediction. A state's shares are as the DFT code divides it among the atoms, and another division would give other shares.", "zero_of_the_shifts": "The blank only adds HfO₂ to HfO₂, which should shift nothing, yet its vacuum step lies 0.26 ± 0.05 V from that of the stack with no layer, for an unknown cause. So the zero of these shifts is unsure by about that much, and those from the blank were mostly more negative than the measured ones.", "threshold_shift_of_all_cells_V": {"mean": -0.857, "standard_error": 0.063, "cells": 126, "mean_from_the_stack_with_no_layer": -0.587}, "r2SCAN": {"vacuum_step_hafnia_less_silica_eV": 0.149, "slab_gap_eV": 2.232, "highest_filled_state_shares": {"Si": 0.02, "O": 0.94, "Hf": 0.03, "Po": 0.01, "Ta": 0.0}, "lowest_empty_state_shares": {"Si": 0.03, "O": 0.46, "Hf": 0.0, "Po": 0.5, "Ta": 0.01}, "threshold_shift_V": -1.416, "largest_force_left_eV_per_angstrom": 0.459, "dopants": {"Po": {"effective_coordination_number": 3.77, "oxygen_bond_angstrom": 2.087, "share_of_its_oxygens_on_Si": 0.43, "share_of_its_oxygens_on_Hf": 0.33}, "Ta": {"effective_coordination_number": 5.46, "oxygen_bond_angstrom": 1.963, "share_of_its_oxygens_on_Si": 0.33, "share_of_its_oxygens_on_Hf": 0.25}}, "Si_O_Si_bridges": 40, "oxygens_on_one_Si": 16, "O_O_bonds": 0}, "structure_from_the_learned_potentials": {"cell_angstrom": [10.5, 10.5, 30.0], "elements": "Si O Si O O O O O O Si O O Si O O O Si O O O Si O O O Si O O O O O Si O Si Si Si Si Si Si O O O O O Si Si O O O Si O O Si O Si Si O O Si O Si O O O O Si O O O O O Si O O O O Hf O O O O Hf O O Hf O Hf Hf O O O O O Hf O Hf O Hf O Hf Hf Hf O Hf O Hf O Hf O Hf O O Hf O O Hf O Hf O O O O O O Hf Hf Hf Hf O O O O Hf O O O O O O O O O Hf O O O O Po O Po O Po O O Po O O Ta Po O O O O O Po O Ta O O O", "tags": "1101011001111011100000001111101011110001110010010010100110011011100100011222211212221212111121121112121222112221121122111211122112222222111122121111111111111111111111111", "positions_angstrom": [[9.696, 5.253, 11.952], [9.231, 6.253, 13.161], [9.562, 9.841, 6.668], [1.81, 7.887, 10.155], [8.583, 8.67, 6.06], [10.003, 1.715, 11.112], [1.758, 1.86, 12.316], [3.155, 3.699, 8.223], [9.185, 4.072, 5.963], [4.187, 4.925, 11.564], [1.196, 10.382, 9.775], [7.393, 0.292, 15.178], [6.998, 7.574, 9.816], [2.905, 9.26, 7.955], [3.609, 9.659, 10.574], [6.16, 3.576, 10.146], [2.401, 9.303, 9.566], [1.441, 1.63, 7.658], [7.373, 2.01, 6.142], [2.531, 6.176, 7.673], [7.741, 3.559, 6.594], [5.068, 5.57, 7.952], [2.299, 7.861, 5.732], [6.284, 1.317, 8.414], [2.409, 1.171, 13.621], [1.395, 3.078, 9.982], [8.051, 8.224, 10.847], [4.011, 1.138, 13.306], [8.39, 0.006, 12.303], [8.574, 0.166, 7.685], [8.217, 5.578, 17.247], [7.752, 3.458, 8.25], [4.879, 8.977, 11.336], [6.963, 2.481, 9.304], [4.884, 2.475, 13.062], [7.03, 0.81, 11.829], [7.122, 0.737, 7.158], [2.515, 6.272, 6.055], [0.587, 4.054, 7.678], [1.864, 10.187, 13.842], [6.408, 2.015, 12.702], [3.634, 5.385, 10.116], [2.121, 0.061, 5.754], [1.067, 1.28, 6.09], [6.905, 4.86, 10.815], [4.037, 5.784, 5.578], [10.129, 0.573, 5.755], [1.417, 7.497, 12.943], [3.575, 5.255, 8.507], [0.416, 9.106, 7.179], [2.139, 2.217, 14.848], [7.108, 8.424, 6.759], [9.898, 8.939, 14.325], [5.492, 5.781, 6.392], [1.964, 9.177, 6.629], [5.909, 10.218, 11.532], [4.709, 8.187, 12.72], [1.657, 3.068, 8.395], [7.347, 8.009, 8.318], [0.754, 2.684, 11.413], [5.487, 7.975, 10.196], [6.373, 9.893, 6.599], [5.759, 5.379, 11.844], [3.319, 5.732, 12.656], [0.883, 7.541, 11.436], [0.985, 2.749, 5.38], [1.237, 5.369, 5.507], [7.611, 1.503, 10.442], [6.233, 7.219, 6.126], [6.572, 4.59, 6.066], [0.334, 4.105, 6.078], [0.037, 6.233, 10.954], [7.401, 4.264, 17.733], [2.359, 8.191, 22.799], [0.596, 3.258, 24.614], [4.108, 7.077, 23.086], [5.854, 5.671, 22.6], [0.777, 1.713, 20.887], [4.12, 1.562, 20.944], [7.612, 0.451, 24.551], [5.733, 0.252, 20.53], [4.104, 3.262, 24.612], [0.603, 0.448, 24.557], [4.102, 1.826, 23.088], [7.924, 4.424, 20.419], [0.608, 7.074, 23.092], [9.306, 5.885, 20.445], [7.6, 3.26, 24.61], [1.51, 3.651, 17.042], [8.516, 9.362, 19.546], [0.821, 6.904, 15.763], [1.144, 9.504, 16.312], [9.351, 4.41, 24.187], [0.648, 9.651, 20.436], [6.104, 5.637, 20.466], [2.347, 0.414, 22.602], [9.47, 0.407, 20.24], [4.875, 3.403, 14.399], [7.448, 2.85, 19.104], [2.35, 4.409, 24.187], [2.358, 0.24, 20.433], [5.852, 2.942, 22.792], [6.06, 0.539, 16.673], [4.101, 5.701, 24.554], [0.598, 1.824, 23.085], [4.115, 8.509, 24.614], [7.33, 8.21, 18.156], [0.537, 6.892, 21.018], [5.853, 4.411, 24.181], [7.608, 8.51, 24.612], [5.859, 8.194, 22.791], [4.165, 8.067, 19.377], [4.39, 1.46, 16.173], [9.351, 5.67, 22.607], [2.113, 5.765, 20.394], [3.036, 5.066, 15.28], [9.361, 9.662, 24.183], [9.362, 8.192, 22.799], [0.334, 4.73, 19.722], [2.455, 1.58, 18.843], [5.99, 9.127, 19.512], [0.613, 8.507, 24.62], [9.513, 4.903, 16.541], [4.097, 2.78, 19.136], [0.868, 2.9, 19.056], [7.604, 1.826, 23.081], [5.861, 9.659, 24.182], [7.596, 6.929, 21.024], [3.976, 9.506, 20.842], [5.856, 0.417, 22.6], [7.599, 5.703, 24.559], [7.608, 7.077, 23.087], [4.105, 0.451, 24.556], [2.349, 2.938, 22.802], [9.357, 0.417, 22.596], [2.345, 5.666, 22.604], [4.278, 3.774, 17.441], [5.696, 1.393, 18.757], [2.644, 3.903, 19.935], [4.128, 6.652, 20.936], [0.602, 5.699, 24.564], [2.36, 9.66, 24.188], [7.524, 1.364, 20.834], [9.35, 2.944, 22.794], [5.623, 3.768, 19.962], [8.738, 6.49, 18.581], [8.475, 8.291, 13.065], [10.31, 8.826, 11.689], [0.703, 8.876, 18.264], [9.413, 2.373, 19.258], [9.686, 10.357, 10.392], [4.155, 3.337, 11.874], [0.212, 4.0, 12.237], [9.207, 0.379, 16.208], [8.847, 9.08, 16.953], [3.183, 7.956, 15.006], [3.571, 3.165, 15.835], [0.784, 4.904, 15.506], [2.656, 9.444, 18.718], [5.751, 6.763, 18.869], [8.347, 4.498, 11.429], [7.182, 5.982, 9.723], [5.904, 9.169, 17.043], [4.35, 6.596, 14.198], [2.564, 6.866, 18.87], [1.346, 8.509, 14.692], [10.471, 0.343, 18.28], [7.38, 6.744, 16.551], [7.813, 1.328, 17.483]]}, "structure_after_r2SCAN": {"cell_angstrom": [10.5, 10.5, 30.0], "elements": "Si O Si O O O O O O Si O O Si O O O Si O O O Si O O O Si O O O O O Si O Si Si Si Si Si Si O O O O O Si Si O O O Si O O Si O Si Si O O Si O Si O O O O Si O O O O O Si O O O O Hf O O O O Hf O O Hf O Hf Hf O O O O O Hf O Hf O Hf O Hf Hf Hf O Hf O Hf O Hf O Hf O O Hf O O Hf O Hf O O O O O O Hf Hf Hf Hf O O O O Hf O O O O O O O O O Hf O O O O Po O Po O Po O O Po O O Ta Po O O O O O Po O Ta O O O", "tags": "1101011001111011100000001111101011110001110010010010100110011011100100011222211212221212111121121112121222112221121122111211122112222222111122121111111111111111111111111", "positions_angstrom": [[9.707, 5.289, 11.951], [9.251, 6.288, 13.162], [9.562, 9.841, 6.668], [1.814, 7.908, 10.149], [8.583, 8.67, 6.06], [10.087, 1.643, 11.296], [1.904, 2.018, 12.296], [3.155, 3.699, 8.223], [9.185, 4.072, 5.963], [4.229, 4.994, 11.561], [1.169, 10.38, 9.745], [7.401, 0.428, 15.251], [6.989, 7.594, 9.824], [2.905, 9.26, 7.955], [3.593, 9.705, 10.575], [6.174, 3.591, 10.141], [2.398, 9.325, 9.566], [1.441, 1.63, 7.658], [7.373, 2.01, 6.142], [2.531, 6.176, 7.673], [7.741, 3.559, 6.594], [5.068, 5.57, 7.952], [2.299, 7.861, 5.732], [6.284, 1.317, 8.414], [2.501, 1.294, 13.611], [1.316, 3.083, 9.964], [8.0, 8.22, 10.899], [4.106, 1.222, 13.313], [8.355, 0.002, 12.303], [8.574, 0.166, 7.685], [8.419, 5.856, 17.116], [7.752, 3.458, 8.25], [4.919, 9.065, 11.284], [6.967, 2.488, 9.302], [4.958, 2.569, 13.061], [7.058, 0.869, 11.806], [7.122, 0.737, 7.158], [2.515, 6.272, 6.055], [0.587, 4.054, 7.678], [1.905, 10.32, 13.75], [6.474, 2.093, 12.677], [3.641, 5.407, 10.109], [2.121, 0.061, 5.754], [1.067, 1.28, 6.09], [6.924, 4.887, 10.79], [4.037, 5.784, 5.578], [10.129, 0.573, 5.755], [1.458, 7.537, 12.934], [3.575, 5.255, 8.507], [0.416, 9.106, 7.179], [2.237, 2.343, 14.83], [7.108, 8.424, 6.759], [9.968, 9.029, 14.294], [5.492, 5.781, 6.392], [1.964, 9.177, 6.629], [5.903, 10.358, 11.387], [4.889, 8.289, 12.682], [1.657, 3.068, 8.395], [7.347, 8.009, 8.318], [0.781, 2.717, 11.447], [5.47, 8.046, 10.122], [6.373, 9.893, 6.599], [5.807, 5.44, 11.826], [3.397, 5.849, 12.632], [0.901, 7.564, 11.443], [0.985, 2.749, 5.38], [1.237, 5.369, 5.507], [7.695, 1.559, 10.424], [6.233, 7.219, 6.126], [6.572, 4.59, 6.066], [0.334, 4.105, 6.078], [0.058, 6.252, 10.953], [7.598, 4.558, 17.644], [2.671, 8.547, 22.694], [0.908, 3.613, 24.509], [4.42, 7.433, 22.981], [6.166, 6.026, 22.495], [1.041, 2.069, 20.768], [4.39, 1.918, 20.867], [7.924, 0.806, 24.446], [6.024, 0.562, 20.469], [4.416, 3.617, 24.507], [0.914, 0.804, 24.452], [4.414, 2.182, 22.982], [8.235, 4.726, 20.334], [0.92, 7.43, 22.987], [9.619, 6.177, 20.359], [7.912, 3.616, 24.505], [1.718, 3.901, 16.925], [9.016, 9.569, 19.482], [0.968, 7.051, 15.75], [1.238, 9.65, 16.243], [9.662, 4.766, 24.082], [0.97, 10.015, 20.373], [6.382, 5.977, 20.402], [2.658, 0.77, 22.497], [9.771, 0.754, 20.155], [4.953, 3.548, 14.352], [7.722, 3.177, 19.031], [2.662, 4.765, 24.082], [2.662, 0.605, 20.316], [6.164, 3.298, 22.687], [6.126, 0.7, 16.764], [4.412, 6.057, 24.448], [0.91, 2.18, 22.98], [4.426, 8.865, 24.509], [7.673, 8.436, 18.274], [0.846, 7.253, 20.884], [6.165, 4.767, 24.076], [7.92, 8.866, 24.507], [6.17, 8.55, 22.686], [4.539, 8.475, 19.097], [4.517, 1.652, 16.161], [9.663, 6.026, 22.501], [2.469, 6.184, 20.283], [3.191, 5.265, 15.217], [9.673, 10.018, 24.078], [9.673, 8.548, 22.694], [0.656, 5.129, 19.542], [2.727, 1.962, 18.747], [6.502, 9.352, 19.734], [0.925, 8.863, 24.514], [9.652, 5.084, 16.369], [4.363, 3.146, 19.124], [1.133, 3.271, 18.988], [7.915, 2.182, 22.976], [6.173, 10.015, 24.077], [7.916, 7.249, 20.878], [4.284, 9.874, 20.601], [6.167, 0.773, 22.495], [7.911, 6.058, 24.454], [7.92, 7.433, 22.981], [4.416, 0.806, 24.45], [2.661, 3.294, 22.697], [9.668, 0.773, 22.491], [2.656, 6.022, 22.499], [4.483, 4.03, 17.345], [5.892, 1.684, 18.704], [2.931, 4.292, 19.874], [4.458, 7.032, 20.794], [0.914, 6.055, 24.459], [2.671, 10.015, 24.082], [7.842, 1.658, 20.7], [9.662, 3.3, 22.689], [5.922, 4.106, 19.886], [9.007, 6.739, 18.454], [8.532, 8.314, 13.13], [10.292, 8.82, 11.671], [0.932, 9.207, 18.303], [9.696, 2.72, 19.109], [9.708, 10.378, 10.441], [4.218, 3.406, 11.86], [0.206, 4.027, 12.257], [9.269, 0.614, 16.202], [8.914, 9.331, 16.902], [3.299, 8.136, 14.908], [3.671, 3.334, 15.839], [0.919, 5.09, 15.398], [2.879, 9.835, 18.566], [6.075, 7.045, 18.76], [8.37, 4.539, 11.399], [7.166, 6.0, 9.686], [5.798, 9.378, 17.394], [4.414, 6.7, 14.177], [2.919, 7.263, 18.73], [1.426, 8.656, 14.671], [10.702, 0.629, 18.161], [7.609, 7.042, 16.429], [7.967, 1.538, 17.49]]}, "run_times": ["melt and quench of 2 cells with the learned potential PET-MAD, 64 runs (169 atoms): 2,143 to 4,948 s each on 4 vCPUs (AMD EPYC, Intel Xeon).", "r²SCAN relaxation, 128 runs (169 atoms): 543 to 2,041 s each on 16 vCPUs (AMD EPYC, Intel Xeon).", "HSE06 single point, 4 runs (169 atoms): 779 to 1,603 s each on 16 vCPUs (AMD EPYC)."]}